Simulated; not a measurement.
{"formula": "Ti2RhPdGa2", "space_group": "P-6m2", "property": "Bader charges", "method": {"name": "r²SCAN, with Bader's analysis of the density", "program": "our DFT code", "known_error": "In our tests on over 100 crystals, our DFT code's and VASP's mean charges of an element differed by 0.01 e in the median, and by about 0.3 e at most, in perchlorates, where our DFT code's match a calculation with all the electrons."}, "notes": ["A Bader charge is not an oxidation state: in a salt it's usually smaller, and in an alloy it also counts how the atoms share the space.", "Our own script averages the atoms' charges, and gives any maximum of the density on a bond between two like atoms of a non-metal or metalloid to those atoms.", "Electrons between the atoms, as in an electride, count as an atom's unless the density has a maximum there."], "values": {"mean_charges_e": {"Ti": 1.21, "Rh": -1.28, "Pd": -1.08, "Ga": -0.03}, "mean_basin_volumes_Å3": {"Ti": 10.7, "Rh": 19.7, "Pd": 19.1, "Ga": 14.2}}, "structure": {"cell": {"a": 4.405, "c": 5.259}, "sites": [["Ti", "2g", 0, 0, 0.2412], ["Rh", "1c", "1/3", "2/3", 0], ["Pd", "1f", "2/3", "1/3", 0.5], ["Ga", "1d", "1/3", "2/3", 0.5], ["Ga", "1e", "2/3", "1/3", 0]], "relaxed_in": "r²SCAN", "starting_structure": "a calculated one from the Open Quantum Materials Database"}, "ground_state": {"method": "r²SCAN", "program": "our DFT code", "energy_above_hull_meV_per_atom": 7, "magnetic_order": "none"}, "run_times": {"this_property": ["Our DFT code, r²SCAN single point with Bader charges (6 atoms, 1,210 k-points): 20 s on 4 vCPUs (AMD EPYC)."]}}